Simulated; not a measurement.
{"formula": "Y4ZnSb", "space_group": "F-43m", "property": "relaxed structure and formation energy", "method": {"name": "r²SCAN", "program": "dft", "known_error": "On alloys and other crystals with few anions or none in our tests, it missed measured formation enthalpies by 0.05 eV per atom and volumes by 1.5% on average. Its competing phases and elements may have used any of our builds. Put on one zero, their energies agreed within 0.13 meV per atom in nine of ten, but about one magnetic run in fifty ended in another state."}, "notes": ["A learned potential took the relaxation's first steps, and DFT finished it. No distortion of lower symmetry was looked for, except any that an order of spins or orbitals brings, so the crystal may be unstable against one.", "The values with spin–orbit coupling rest on a further run, with no atom moved and the spins started along c. All the others leave it out.", "The hull is built from a list of measured and predicted phases of these elements, in the same method. Most of those were relaxed by a learned potential and then loosely by DFT, which in a few left the potential's cell as it was.", "In our tests the cohesive energies of 22 transition metals missed by 0.4 eV per atom on average, and a compound carries its elements' errors in proportion.", "The states at the Fermi level are averaged over about 0.1 eV.", "A label such as Y1 counts that element's sites, in the structure's order.", "The formation energy is relative to hcp Y (ferromagnetic in r²SCAN, unlike the real metal; the moments lower that metal by about 40 meV per Y atom), hcp Zn and rhombohedral Sb.", "Our list of phases has no other structure of this formula, so none was compared."], "caution": "Some of these results are doubtful; see the notes after them.", "structure": {"cell": {"a": 13.906}, "sites": [["Y", "16e", 0.1181, 0.1181, 0.1181], ["Y", "24f", 0.3111, 0, 0], ["Y", "24g", 0.5631, 0.25, 0.25], ["Zn", "16e", 0.9021, 0.9021, 0.9021], ["Sb", "16e", 0.3476, 0.3476, 0.3476]], "relaxed_in": "r²SCAN", "before_relaxation": {"source": "a calculated one from the Alexandria database", "space_group": "F-43m", "cell": {"a": 13.896}, "sites": [["Y", "16e", 0.1213, 0.1213, 0.1213], ["Y", "24f", 0.3105, 0, 0], ["Y", "24g", 0.5634, 0.25, 0.25], ["Zn", "16e", 0.9063, 0.9063, 0.9063], ["Sb", "16e", 0.3474, 0.3474, 0.3474]]}}, "values": {"formation_energy_eV_per_atom": -0.548, "energy_above_hull_meV_per_atom": 80, "cohesive_energy_eV_per_atom": 3.96, "band_gap_eV": 0.0, "states_at_fermi_level_per_eV_per_atom": 0.68, "unenhanced_sommerfeld_coefficient_mJ_per_K2_per_mol_of_atoms": 1.6, "density_g_per_cm3": 5.36, "volume_Å3_per_atom": 28.01, "magnetic_order": "ferromagnetic", "kind_of_order_is_decided_in_this_method": true, "net_moment_μB_per_formula_unit": 1.24, "formation_energy_with_spin_orbit_eV_per_atom": -0.548, "band_gap_with_spin_orbit_eV": 0.0, "states_at_fermi_level_with_spin_orbit_per_eV_per_atom": 0.68, "dimensions_of_bonding": 3, "is_polar": false, "nearest_neighbours_Å": {"Y–Zn": 3.03, "Y–Sb": 3.04}, "neighbours": {"Y1": "3 Zn at 3.03 Å, 3 Sb at 3.26 Å and 6 Y (3 at 3.55 and 3 at 3.62 Å) [distorted icosahedron]", "Y2": "2 Sb at 3.04 Å (161° apart), 2 Zn at 3.54 Å and 10 Y (2 at 3.55, 4 at 3.69 and 4 at 3.71 Å)", "Y3": "2 Zn at 3.03 Å (162° apart), 2 Sb at 3.56 Å and 10 Y (2 at 3.62, 4 at 3.68 and 4 at 3.69 Å)", "Zn": "9 Y (6 at 3.03 and 3 at 3.54 Å)", "Sb": "9 Y (3 at 3.04, 3 at 3.26 and 3 at 3.56 Å)"}, "shortest_distances_of_other_pairs_Å": {"Sb–Sb": 3.84, "Zn–Zn": 3.85}, "lowest_mixture_of_other_formulas": [{"formula": "Y5Zn2Sb", "space_group": "I4/mcm", "share_of_atoms": 0.667, "formation_energy_eV_per_atom": -0.576, "structure_is_from": "Alexandria"}, {"formula": "Y5Sb3", "space_group": "P6_3/mcm", "share_of_atoms": 0.222, "formation_energy_eV_per_atom": -1.094, "structure_is_from": "the Materials Project"}, {"formula": "Y", "share_of_atoms": 0.111}], "energy_above_that_mixture_meV_per_atom": 80}, "notes_on_the_results": {"notes": ["DFT often gives a metal weak moments that the real one lacks, so this one's may not be real."]}, "run_times": {"relaxation_and_ground_state": ["The learned potential PET-MAD, first guess at the structure, which DFT may not use (24 atoms): 15 s on 4 vCPUs (AMD EPYC).", "r²SCAN single point, 2 runs (24 atoms): 41 s (16 k-points, spin-polarised) and 41 s (4×4×4 k-mesh, light settings) on 4 vCPUs (Intel Xeon).", "r²SCAN single point, 9 runs (spin-polarised): from 30 s (24 atoms, 4×4×4 k-mesh, light settings) to 6.3 min (48 atoms, 64 k-points) on 16 vCPUs (Intel Xeon), summing to 17 min.", "r²SCAN relaxation (24 atoms, 4×4×4 k-mesh, spin-polarised, 4 steps): 59 s on 16 vCPUs (Intel Xeon).", "r²SCAN single point with band energies, 3 runs (24 atoms, 128 k-points, spin-polarised): from 77 s (bands at 22 k-points) to 2.0 min (bands at 32 k-points) on 16 vCPUs (Intel Xeon), summing to 4.6 min.", "r²SCAN single point with density of states (24 atoms, 3×3×3 k-mesh, 6×6×6 k-mesh for the density of states, spin-polarised): 24 s on 16 vCPUs (Intel Xeon).", "r²SCAN+SOC single point with density of states (24 atoms, 3×3×3 k-mesh, 6×6×6 k-mesh for the density of states): 3.1 min on 16 vCPUs (Intel Xeon).", "Together these used 7.1 vCPU-hours."]}}